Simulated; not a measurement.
{"formula": "YB4", "space_group": "P4/mbm", "property": "dilute substitutional solute", "of": {"solute": "Hf", "on_the_site_of": "Y"}, "method": {"name": "r²SCAN supercell, relaxed in a fixed cell and corrected for its strain", "program": "dft", "known_error": "In pure non-magnetic metals, plain r²SCAN missed 22 measured heats of solution by 0.13 eV on average and up to 0.5, 32 changes of volume by 0.6 Å³ and up to 3.8, with transition metals' the worst, and 18 bindings with a vacancy by 0.07 eV and up to 0.2, and all three heats at saturation were 0.3 to 0.7 eV too high; no compound was checked."}, "notes": ["One atom of Hf took the place of one of Y in a supercell of 80 atoms that repeats every 10.0 Å, and the atoms were relaxed in the fixed cell.", "No site between the atoms was calculated. Each relaxation kept its starting symmetry, so a lower form with less would have been missed. Zero-point motion and the entropy of vibrations are left out."], "structure": {"cell": {"a": 7.103, "c": 4.018}, "sites": [["Y", "4g", 0.1819, 0.6819, 0], ["B", "4e", 0, 0, 0.2032], ["B", "4h", 0.4127, 0.9127, 0.5], ["B", "8j", 0.0385, 0.1757, 0.5]], "relaxed_in": "r²SCAN", "starting_structure": "a calculated one from the Materials Project"}, "values": {"replaces": "Y", "heat_of_solution_from_its_element_eV": -1.59, "chemical_potential_of_the_replaced_atom_for_that_heat_from_its_element_eV": -3.23, "heat_of_solution_at_saturation_eV": 1.58, "change_of_volume_Å3_per_solute_atom": -5.2}, "ground_state": {"method": "r²SCAN", "program": "dft", "energy_above_hull_meV_per_atom": 0, "magnetic_order": "none"}, "notes_on_the_results": {"notes": ["Its heat of solution on Y is −1.59 eV, counted from hcp Hf (space group P6_3/mmc), so dissolving it gives off heat. That is for the growth of the host that favours the solute most, with a chemical potential, counted from the element at 0 K, of −3.23 eV for Y, in equilibrium with solid YB₁₂ from the Materials Project. At saturation the heat on Y is 1.58 eV, with chemical potentials, counted from the elements at 0 K, of −3.17 eV for Hf and −3.23 eV for Y, in equilibrium with solid HfB₂ from the Materials Project and solid YB₁₂ from the Materials Project. The higher that is, the less dissolves there. The other elements' sites weren't calculated, and may be cheaper.", "Relaxing moves the nearest atoms: 18 B by 0.02 Å inwards on average. By the cell's stress and the host's bulk modulus, each atom of Hf would shrink the crystal by 5.2 Å³, or 51% of a mean atom's volume. For the fixed cell's strain, 0.01 eV has been taken off its energy there. No moment was put on the solute."]}, "run_times": {"this_property": ["Choice of a supercell: 3 s on 16 vCPUs (AMD EPYC).", "r²SCAN single point, 4 runs: from 12 s (20 atoms, 800 k-points) to 96 s (80 atoms, 200 k-points) on 16 vCPUs (AMD EPYC), summing to 2.2 min.", "r²SCAN relaxation in a fixed cell, 2 runs (80 atoms, 3×3×3 k-mesh): 37 s (5 steps) and 39 s (4 steps) on 16 vCPUs (AMD EPYC).", "Together these used 57 vCPU-minutes.", "Its runs, timed or not, include those on the perfect crystal, but not any shared ones behind its elements' energies and its competing phases."]}}